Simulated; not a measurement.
{"formula": "Rb2BO3", "space_group": "P6_3/mmc", "property": "electric field gradients and quadrupole couplings", "method": {"name": "r²SCAN", "program": "dft", "known_error": "In our tests on 74 crystals, none a known magnet or with a U, 83 quadrupole couplings lay typically 10% from the measured ones, but small ones can be far off, and in four salts with nearly degenerate d orbitals Fe's Mössbauer splittings were mostly 1.6 to 3 times too large."}, "notes": ["The gradients are for atoms at rest. Vzz is the tensor's principal value of largest size. A coupling is the size of eQVzz/h, for the isotope's tabulated quadrupole moment Q (Stone, IAEA, INDC(NDS)-0833, 2021). A site's number counts its element's sites in the structure's order.", "The gradients are those of the magnetic state, whose order, uneven filling of the orbitals or slight distortion can give a site a gradient or an asymmetry that the structure's symmetry forbids. Where it makes a site's atoms differ, the largest is given. An NQR line leaves out the hyperfine field of that order, which would split it.", "The remaining notes are on the crystal's structure and ground state.", "r²SCAN can choose the wrong magnetic order, or give one to a crystal that really has none."], "caution": "The crystal's structure or ground state is in some doubt; see the notes after the results.", "values": {"sites": {"Rb1": {"Vzz_1e21_V_per_m2": -0.93, "asymmetry": 0.01, "isotope": "87Rb", "quadrupole_coupling_size_MHz": 3.01, "highest_NQR_line_MHz": 1.51}, "Rb2": {"Vzz_1e21_V_per_m2": 6.68, "asymmetry": 0.0, "isotope": "87Rb", "quadrupole_coupling_size_MHz": 21.6, "highest_NQR_line_MHz": 10.8}, "B": {"Vzz_1e21_V_per_m2": 2.67, "asymmetry": 0.0, "Vzz_axis": "along c", "isotope": "11B", "quadrupole_coupling_size_MHz": 2.62, "highest_NQR_line_MHz": 1.31}, "O": {"Vzz_1e21_V_per_m2": 5.64, "asymmetry": 0.76, "isotope": "17O", "quadrupole_coupling_size_MHz": 3.49, "highest_NQR_line_MHz": 0.961}}}, "structure": {"cell": {"a": 6.158, "c": 7.144}, "sites": [["Rb", "2a", 0, 0, 0], ["Rb", "2c", "1/3", "2/3", 0.25], ["B", "2d", "1/3", "2/3", 0.75], ["O", "6h", 0.7941, 0.5882, 0.25]], "relaxed_in": "r²SCAN", "starting_structure": "a calculated one from the Alexandria database"}, "ground_state": {"method": "r²SCAN", "program": "dft", "energy_above_hull_meV_per_atom": 54, "magnetic_order": "antiferromagnetic", "kind_of_order_is_decided_in_this_method": false}, "notes_on_the_results": {"notes": ["By Löwdin's projections, B's p orbital along the axis of Vzz holds 0.61 electrons, and the two across it 0.64 each on average. These counts move charge from anions to cations, so they compare only between sites with like neighbours, and to about 0.03 electron. In our tests an imbalance of under 0.2 electron followed the gradient poorly.", "The remaining notes are on the crystal's structure and ground state.", "The magnetic order is undecided, since the lowest states are too close to rank with confidence.", "The gap depends on the order: in r²SCAN and on the same k-points, another state, with a net moment of 1.0 μB per formula unit, has a gap that is 0.06 eV narrower.", "Where a spin is spread over several atoms, as here, the gap in r²SCAN was typically about half of HSE06's in our tests."]}, "run_times": {"this_property": ["r²SCAN single point with electric field gradients (24 atoms, 108 k-points, spin-polarised): 19 s on 16 vCPUs (Intel Xeon).", "r²SCAN single point (24 atoms, 108 k-points, spin-polarised): 33 s on 16 vCPUs (Intel Xeon).", "Together these used 14 vCPU-minutes."]}}